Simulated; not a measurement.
{"formula": "LaPtSi2", "space_group": "Cmcm", "property": "electric field gradients and quadrupole couplings", "method": {"name": "r²SCAN", "program": "dft", "known_error": "In our tests on 74 crystals, 83 quadrupole couplings of various elements lay typically 10% from the measured ones, and within 25% four times in five, though small ones can be far off."}, "notes": ["The gradients are for atoms at rest. Vzz is the tensor's principal value of largest size. A coupling is the size of eQVzz/h, for the isotope's tabulated quadrupole moment Q (Stone, IAEA, INDC(NDS)-0833, 2021). A site's number counts its element's sites in the structure's order.", "Spin–orbit coupling is left out, which can move the gradients at and beside Pt. In our tests it moved some heavy elements' by next to nothing, and Bi's in Bi₂Se₃ by over half."], "caution": "Some of these results are doubtful; see the notes after them.", "structure": {"cell": {"a": 4.366, "b": 16.894, "c": 4.271}, "sites": [["La", "4c", 0, 0.1057, 0.25], ["Pt", "4c", 0, 0.3192, 0.25], ["Si", "4c", 0, 0.4637, 0.25], ["Si", "4c", 0, 0.751, 0.25]], "relaxed_in": "r²SCAN", "starting_structure": "a calculated one from the Materials Project"}, "values": {"sites": {"La": {"Vzz_1e21_V_per_m2": 4.0, "asymmetry": 0.15, "Vzz_axis": "along b (towards a neighbouring Pt)", "isotope": "139La", "quadrupole_coupling_size_MHz": 19.9, "highest_NQR_line_MHz": 4.26}, "Pt": {"Vzz_1e21_V_per_m2": null}, "Si1": {"Vzz_1e21_V_per_m2": 3.26, "asymmetry": 0.13}, "Si2": {"Vzz_1e21_V_per_m2": -3.06, "asymmetry": 0.36}}}, "ground_state": {"method": "r²SCAN", "program": "dft", "energy_above_hull_meV_per_atom": 0, "magnetic_order": "none"}, "notes_on_the_results": {"notes": ["In 10²¹ V/m², Vzz comes out as +5.19 (asymmetry 0.59) at Pt. That isn't given as a value, since it's what is left of large parts that cancel, on which our codes have disagreed.", "At Si1 and Si2, a coarser mesh of k-points may change the gradient by up to a quarter, or by 0.04 × 10²¹ V/m² where it is small."]}, "run_times": {"this_property": ["r²SCAN single point with electric field gradients, 2 runs (8 atoms): 5 s (1,200 k-points) and 16 s (2,560 k-points) on 16 vCPUs."]}}